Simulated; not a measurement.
{"formula": "Er2SiBr2", "space_group": "P-3m1", "property": "relaxed structure and formation energy", "method": {"name": "r²SCAN+rVV10", "program": "our DFT code", "known_error": "On layered crystals in our tests, it missed measured formation enthalpies by 0.08 eV per atom and volumes by 1.9% on average. Its competing phases and elements may have used any of our builds. Put on one zero, their energies agreed within 0.13 meV per atom in nine of ten, but about one magnetic run in fifty ended in another state."}, "notes": ["A learned potential took the relaxation's first steps, and DFT finished it. No distortion of lower symmetry was looked for, except any that an order of spins or orbitals brings, so the crystal may be unstable against one.", "The hull is built from a list of measured and predicted phases of these elements, in the same method. Most of those were relaxed by a learned potential and then loosely by DFT, which in a few left the potential's cell as it was.", "Our list of phases has no other structure of this formula, so none was compared.", "Er is calculated as trivalent, with its 4f electrons held in the core, so their moment and levels are left out. Its PAW file is pslibrary's, regenerated with an added f projector that was set by agreement with VASP.", "Holding 4f in the core leaves false steps in formation energy from one lanthanide to the next. The energy above the hull mostly cancels these steps. A frozen 4f shell overstates the lanthanides' contraction."], "caution": "Some of these results are doubtful; see the notes after them.", "values": {"formation_energy_eV_per_atom": -1.575, "energy_above_hull_meV_per_atom": 0, "band_gap_eV": 0.05, "gap_is_direct": false, "least_direct_gap_eV": 0.51, "density_g_per_cm3": 6.27, "volume_Å3_per_atom": 27.65, "magnetic_order_without_4f_moments": "none", "dimensions_of_bonding": 2, "is_polar": false, "nearest_neighbours_Å": {"Er–Si": 2.81, "Er–Br": 2.91}, "neighbours": {"Er": "3 Si at 2.81 Å and 3 Br at 2.91 Å", "Si": "6 Er at 2.81 Å [octahedron]", "Br": "3 Er at 2.91 Å"}, "shortest_distances_of_other_pairs_Å": {"Er–Er": 3.91}, "lowest_mixture_of_other_formulas": [{"formula": "Er4SiBr6", "space_group": "Pbam", "share_of_atoms": 0.733, "formation_energy_eV_per_atom": -1.779, "structure_is_by_analogy": true}, {"formula": "ErSi", "space_group": "Pnma", "share_of_atoms": 0.267, "formation_energy_eV_per_atom": -0.928, "structure_is_from": "the Materials Project"}], "energy_above_that_mixture_meV_per_atom": -23}, "structure": {"cell": {"a": 4.044, "c": 9.76}, "sites": [["Er", "2d", "1/3", "2/3", 0.1605], ["Si", "1a", 0, 0, 0], ["Br", "2d", "1/3", "2/3", 0.661]], "relaxed_in": "r²SCAN+rVV10", "before_relaxation": {"source": "a calculated one, made by putting other elements into a structure from the Materials Project or the Crystallography Open Database and relaxing it with the learned potential PET-OMat", "space_group": "P-3m1", "cell": {"a": 4.082, "c": 10.704}, "sites": [["Er", "2d", "1/3", "2/3", 0.1467], ["Si", "1a", 0, 0, 0], ["Br", "2d", "1/3", "2/3", 0.6889]]}}, "notes_on_the_results": {"notes": ["With a gap as narrow as this crystal's, r²SCAN+rVV10 can put the wrong valley lowest, as it does in Ge.", "Through its 3 Br, Er shares corners with 6 Er (Er–Br–Er 88°). That count leaves out Si.", "The strongest bonds, judged by their lengths, form layers, and the shortest contact between those is Br–Br at 3.92 Å.", "The formation energy is relative to hcp Er (taken without spin, though weak 5d moments would lower that metal by about 20 meV per atom in r²SCAN with 4f frozen), diamond Si and solid Br₂.", "No lower state came from starting with parallel spins.", "The band gap is indirect, from Γ to M. The least direct gap lies at M.", "In r²SCAN+rVV10, a gap as narrow as this crystal's is often half the real one, or less."]}, "run_times": {"relaxation_and_ground_state": ["The learned potential PET-OMat, first guess at the structure, which DFT may not use (5 atoms): 10 s on 4 vCPUs (AMD EPYC).", "Our DFT code, r²SCAN+rVV10 single point, 5 runs (5 atoms): from 5 s (400 k-points) to 10 s (72 k-points, spin-polarised) on 4 vCPUs, summing to 32 s.", "Our DFT code, r²SCAN+rVV10 relaxation, 4 runs (5 atoms): from 13 s (144 k-points, 5 steps) to 22 s (576 k-points, 5 steps) on 4 vCPUs (Intel Xeon), summing to 71 s.", "Our DFT code, r²SCAN+rVV10 single point with band energies, 2 runs (5 atoms, 400 k-points): 7 s (bands at 11 k-points) and 15 s (bands at 206 k-points) on 4 vCPUs (Intel Xeon 6975P-C).", "Together these used 9.0 vCPU-minutes."]}}